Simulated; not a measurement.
{"formula": "RbMgSn", "space_group": "C2/m", "property": "Bader charges", "method": {"name": "r²SCAN, with Bader's analysis of the density", "program": "our DFT code", "known_error": "In our tests on over 100 crystals, our DFT code's and VASP's mean charges of an element differed by 0.01 e in the median, and by about 0.3 e at most, in perchlorates, where our DFT code's match a calculation with all the electrons."}, "notes": ["A Bader charge is not an oxidation state: in a salt it's usually smaller, and in an alloy it also counts how the atoms share the space.", "Our own script averages the atoms' charges, and gives any maximum of the density on a bond between two like atoms of a non-metal or metalloid to those atoms.", "The values leave out spin–orbit coupling."], "caution": "The crystal's structure or ground state is in some doubt; see the notes after the results.", "structure": {"cell": {"a": 6.656, "b": 7.933, "c": 8.217, "beta": 95.94}, "sites": [["Rb", "4i", 0.2378, 0, 0.3631], ["Mg", "4g", 0, 0.2008, 0], ["Sn", "4i", 0.3156, 0, 0.8485]], "relaxed_in": "r²SCAN", "starting_structure": "a calculated one from the Alexandria database"}, "values": {"mean_charges_e": {"Rb": 0.7, "Mg": 1.42, "Sn": -2.12}, "mean_basin_volumes_Å3": {"Rb": 34.9, "Mg": 9.3, "Sn": 63.7}}, "ground_state": {"method": "r²SCAN", "program": "our DFT code", "energy_above_hull_meV_per_atom": 29, "magnetic_order": "none"}, "notes_on_the_results": {"notes": ["The remaining notes are on the crystal's structure and ground state.", "In r²SCAN, a gap as narrow as this crystal's is often half the real one, or less."]}, "run_times": {"this_property": ["Our DFT code, r²SCAN single point with Bader charges (6 atoms, 196 k-points): 12 s on 4 vCPUs (Intel Xeon)."]}}